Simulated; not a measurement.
{"formula": "Bi3TeSe6", "space_group": "P2_1/m", "property": "orbital make-up of the electronic states", "method": {"name": "r²SCAN+rVV10, with Löwdin's projections of the states", "program": "our DFT code", "known_error": "In our tests on 61 crystals, our DFT code and VASP agreed within 0.05 eV on a centre and 1 point on a share nine times in ten, but another choice of orbitals often changes a share by 10 to 60% of itself, and typically moves a centre by 0.1 eV, or by 0.3 for an early metal's d and 0.7 for a metal's p."}, "notes": ["Our DFT code projects the states on free atoms' orbitals, made orthogonal by Löwdin's method, and our own script averages over energy, so counts and shares are approximate.", "A shell's centre is the mean energy of the middle 80% of its filled states, over all its element's atoms, and its marks are the means around their 10% and 90% points. Its count includes its share of the bonds, so a formally empty shell has one too.", "Energies are from the Fermi level, and states are counted down to −17 eV. A shell may have gaps between its marks, so its centre is a mean and needn't be a level. Weight in a distant band can pull a mark far out, and the centre too.", "Densities of states are of both spins, and are converged to about 5%, except beside narrow peaks and in dips. Those at the Fermi level are averaged over about 0.1 eV, so beside a steep edge they take in its tail.", "The rest of the states lies in shells that aren't named, such as most elements' outer s, or in no orbital, as between the atoms.", "These states are calculated without spin–orbit coupling, which would split Bi 6p, Se 4p and Te 5p."], "structure": {"cell": {"a": 12.117, "b": 4.347, "c": 12.189, "beta": 109.12}, "sites": [["Bi", "2e", 0.0499, 0.25, 0.3412], ["Bi", "2e", 0.4275, 0.25, 0.8579], ["Bi", "2e", 0.6512, 0.25, 0.5684], ["Te", "2e", 0.8407, 0.25, 0.0382], ["Se", "2e", 0.0368, 0.25, 0.8843], ["Se", "2e", 0.238, 0.25, 0.2657], ["Se", "2e", 0.4025, 0.25, 0.0775], ["Se", "2e", 0.4287, 0.25, 0.6046], ["Se", "2e", 0.7563, 0.25, 0.2052], ["Se", "2e", 0.8717, 0.25, 0.5081]], "relaxed_in": "r²SCAN+rVV10", "starting_structure": "a calculated one from the Alexandria database"}, "values": {"filled_shells": {"Bi 6s": {"electrons_per_atom": 2.0, "centre_eV": -11.07, "lower_mark_eV": -14.3, "upper_mark_eV": -4.8}, "Bi 6p": {"electrons_per_atom": 2.3, "centre_eV": null, "lower_mark_eV": null, "upper_mark_eV": -2.5}, "Te 5s": {"electrons_per_atom": 1.9, "centre_eV": -12.36, "lower_mark_eV": -15.6, "upper_mark_eV": -6.4}, "Te 5p": {"electrons_per_atom": 3.5, "centre_eV": null, "lower_mark_eV": null, "upper_mark_eV": -1.4}, "Se 4p": {"electrons_per_atom": 4.5, "centre_eV": -3.06, "lower_mark_eV": -6.1, "upper_mark_eV": -1.4}}, "states_at_the_fermi_level_per_eV_per_atom": 0.05, "mean_states_per_eV_per_atom_in_ranges_from_the_fermi_level": {"−1.5 to 0 eV": 0.29, "−0.3 to 0 eV": 0.052, "0 to 0.3 eV": 0.054, "0 to 1.5 eV": 0.38}, "shares_at_the_fermi_level_percent": {"Te 5p": 40, "Se 4p": 39, "Bi 6p": 9, "Te 5s": 2, "the rest": 9}, "states_at_the_fermi_level_per_eV_per_atom_of_its_element": {"Bi 6s": 0.001, "Bi 6p": 0.014, "Te 5s": 0.011, "Te 5p": 0.2, "Se 4p": 0.033}}, "ground_state": {"method": "r²SCAN+rVV10", "program": "our DFT code", "energy_above_hull_meV_per_atom": 69, "magnetic_order": "none"}, "notes_on_the_results": {"notes": ["Part of Bi 6p lies far down, among the s bands, which pull its lower mark down to −11.4 eV, and can pull its centre too, which comes out at −4.49 eV, so neither is given as a value.", "Part of Te 5p lies far down, among the s bands, which pull its lower mark down to −9.7 eV, and can pull its centre too, which comes out at −4.64 eV, so neither is given as a value.", "Within 1.5 eV of the Fermi level the density of states, per eV and atom and averaged over about 0.1 eV, is highest (0.86) at −1.25 eV. Within 1.5 eV of the Fermi level it is lowest (0.050) at the Fermi level.", "The remaining notes are on the crystal's structure and ground state.", "Spin–orbit coupling takes the ground state's density of states at the Fermi level from 0.05 to 0.17 per eV per atom."]}, "run_times": {"this_property": ["Our DFT code, r²SCAN+rVV10 single point with density of states (20 atoms, 72 k-points, 540-point k-mesh for the density of states): 2.1 min on 16 vCPUs (AMD EPYC)."]}}